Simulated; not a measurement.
{"series": "Core levels after a step on bare TiN(100): M(NMe₂)₄ dissociates at its bond to NMe₂", "what_changes": "the central atom M", "about": "These values are gathered from the members' own records, and the series may have further members that aren't given here. A pair of members is compared in the methods that have both. The methods disagree on it if two put it in opposite orders, each by more than any stated margin, and it's otherwise too close to tell if one is within that margin. Signs are counted likewise. A percentage is null where the mean size is within the margin. Agreement between methods doesn't show that they're right.", "quantities": [{"quantity": "N 1s binding energy from the Fermi level, in eV", "methods_and_checks": ["Plane-wave PAW DFT in VASP 6.6.1, as the difference of total energies with and without a core hole, corrected on a surface for the hole's periodic images. Each functional takes the same structure, which r²SCAN+rVV10 in our DFT code relaxed, mostly from a learned potential's proposal. Each element's binding energies are tied to one measured line, so the functionals' agreement on their size shows little, and it's their changes between members that test them. The runs have a frozen core, and on our test molecules r²SCAN's 2p shifts of Al, Si, P and S were on average 6 to 7% larger than all-electron PySCF's, by up to 0.6 eV, and some metals' were off by as large a share or more. A small shift whose initial- and final-state parts nearly cancel can be off by a larger one. A member with unlike atoms of an element gives the sort that its note names. Unless the quantity names an element, that atom can be of another element from one member to the next, as the one that binds comes first. Outside metals each face has its own zero, its vacuum level, so a change of binding energy between faces includes that of their potentials, and spectra wouldn't show it as it stands. Members can differ in their site and coverage, and their own records have the known errors."], "members": [{"member": "Hf", "note": "1s of N in C2H6N, bonded to 2 C, and to Ti of the surface; its own record has a doubt; its sort is unchecked against measurements. With a hole in every cell the work function is under 2 eV, so the species probably draws too many electrons.", "r²SCAN": 398.01, "RPBE": 397.96, "PBEsol": 398.07}, {"member": "Sn", "note": "1s of N in C2H6N, bonded to 2 C, and to Ti of the surface; its own record has a doubt; its sort is unchecked against measurements. With a hole in every cell the work function is under 2 eV, so the species probably draws too many electrons.", "r²SCAN": 397.95, "RPBE": 397.9, "PBEsol": 398.03}, {"member": "Zr", "note": "1s of N in C2H6N, bonded to 2 C, and to Ti of the surface; its own record has a doubt; its sort is unchecked against measurements. With a hole in every cell the work function is under 2 eV, so the species probably draws too many electrons.", "r²SCAN": 398.0, "RPBE": 397.94, "PBEsol": 398.06}], "agreement": {"margin": 0.1, "all methods": {"on_each_member's_sign": {"agree": 3, "disagree": 0}, "on_each_pair's_order": {"agree": 0, "disagree": 0, "too_close_to_tell": 3}}, "RPBE against r²SCAN": {"on_each_member's_sign": {"agree": 3, "disagree": 0}, "on_each_pair's_order": {"agree": 0, "disagree": 0, "too_close_to_tell": 3}, "mean_difference": -0.0533, "mean_absolute_difference_as_percent_of_the_mean_size": 0.0, "mean_absolute_difference_in_changes_between_members_as_percent_of_their_mean_size": null}, "PBEsol against r²SCAN": {"on_each_member's_sign": {"agree": 3, "disagree": 0}, "on_each_pair's_order": {"agree": 0, "disagree": 0, "too_close_to_tell": 3}, "mean_difference": 0.0667, "mean_absolute_difference_as_percent_of_the_mean_size": 0.0, "mean_absolute_difference_in_changes_between_members_as_percent_of_their_mean_size": null}}}, {"quantity": "C 1s binding energy from the Fermi level, in eV", "methods_and_checks": ["Plane-wave PAW DFT in VASP 6.6.1, as the difference of total energies with and without a core hole, corrected on a surface for the hole's periodic images. Each functional takes the same structure, which r²SCAN+rVV10 in our DFT code relaxed, mostly from a learned potential's proposal. Each element's binding energies are tied to one measured line, so the functionals' agreement on their size shows little, and it's their changes between members that test them. The runs have a frozen core, and on our test molecules r²SCAN's 2p shifts of Al, Si, P and S were on average 6 to 7% larger than all-electron PySCF's, by up to 0.6 eV, and some metals' were off by as large a share or more. A small shift whose initial- and final-state parts nearly cancel can be off by a larger one. A member with unlike atoms of an element gives the sort that its note names. Unless the quantity names an element, that atom can be of another element from one member to the next, as the one that binds comes first. Outside metals each face has its own zero, its vacuum level, so a change of binding energy between faces includes that of their potentials, and spectra wouldn't show it as it stands. Members can differ in their site and coverage, and their own records have the known errors."], "members": [{"member": "Hf", "note": "1s of C in C6H18HfN3, bonded to 3 H and N; its own record has a doubt; its sort is unchecked against measurements. With a hole in every cell the work function is under 2 eV, so the species probably draws too many electrons.", "r²SCAN": 286.72, "RPBE": 286.59, "PBEsol": 286.5}, {"member": "Sn", "note": "1s of C in C6H18N3Sn, bonded to 3 H and N; its own record has a doubt; its sort is unchecked against measurements. With a hole in every cell the work function is under 2 eV, so the species probably draws too many electrons.", "r²SCAN": 286.36, "RPBE": 286.24, "PBEsol": 286.15}, {"member": "Zr", "note": "1s of C in C6H18N3Zr, bonded to 3 H and N; its own record has a doubt; its sort is unchecked against measurements. With a hole in every cell the work function is under 2 eV, so the species probably draws too many electrons.", "r²SCAN": 286.61, "RPBE": 286.48, "PBEsol": 286.4}], "agreement": {"margin": 0.1, "all methods": {"on_each_member's_sign": {"agree": 3, "disagree": 0}, "on_each_pair's_order": {"agree": 2, "disagree": 0, "too_close_to_tell": 1}}, "RPBE against r²SCAN": {"on_each_member's_sign": {"agree": 3, "disagree": 0}, "on_each_pair's_order": {"agree": 3, "disagree": 0}, "mean_difference": -0.127, "mean_absolute_difference_as_percent_of_the_mean_size": 0.0, "mean_absolute_difference_in_changes_between_members_as_percent_of_their_mean_size": 2.8}, "PBEsol against r²SCAN": {"on_each_member's_sign": {"agree": 3, "disagree": 0}, "on_each_pair's_order": {"agree": 2, "disagree": 0, "too_close_to_tell": 1}, "mean_difference": -0.213, "mean_absolute_difference_as_percent_of_the_mean_size": 0.1, "mean_absolute_difference_in_changes_between_members_as_percent_of_their_mean_size": 2.8}}}, {"quantity": "shift from the substrate's own line, of a surface atom that the species has changed, in eV", "methods_and_checks": ["Plane-wave PAW DFT in VASP 6.6.1, as the difference of total energies with and without a core hole, corrected on a surface for the hole's periodic images. Each functional takes the same structure, which r²SCAN+rVV10 in our DFT code relaxed, mostly from a learned potential's proposal. Each element's binding energies are tied to one measured line, so the functionals' agreement on their size shows little, and it's their changes between members that test them. The runs have a frozen core, and on our test molecules r²SCAN's 2p shifts of Al, Si, P and S were on average 6 to 7% larger than all-electron PySCF's, by up to 0.6 eV, and some metals' were off by as large a share or more. A small shift whose initial- and final-state parts nearly cancel can be off by a larger one. A member with unlike atoms of an element gives the sort that its note names. Unless the quantity names an element, that atom can be of another element from one member to the next, as the one that binds comes first. Outside metals each face has its own zero, its vacuum level, so a change of binding energy between faces includes that of their potentials, and spectra wouldn't show it as it stands. Members can differ in their site and coverage, and their own records have the known errors."], "members": [{"member": "Hf", "note": "2p3/2 of surface Ti bonded to 5 N, and to N of the species; the mean of 2 at -0.04 and 1 at 0.51 in r²SCAN; its own record has a doubt; its sort is unchecked against measurements", "r²SCAN": 0.14, "RPBE": 0.1, "PBEsol": 0.09}, {"member": "Sn", "note": "2p3/2 of surface Ti bonded to 5 N, and to N of the species; its sort is unchecked against measurements", "r²SCAN": 0.32, "RPBE": 0.26, "PBEsol": 0.26}, {"member": "Zr", "note": "2p3/2 of surface Ti bonded to 5 N, and to N of the species; the mean of 2 at -0.01 and 1 at 0.51 in r²SCAN; its own record has a doubt; its sort is unchecked against measurements", "r²SCAN": 0.17, "RPBE": 0.12, "PBEsol": 0.11}], "agreement": {"margin": 0.1, "all methods": {"on_each_member's_sign": {"agree": 2, "disagree": 0, "too_close_to_tell": 1}, "on_each_pair's_order": {"agree": 2, "disagree": 0, "too_close_to_tell": 1}}, "RPBE against r²SCAN": {"on_each_member's_sign": {"agree": 2, "disagree": 0, "too_close_to_tell": 1}, "on_each_pair's_order": {"agree": 2, "disagree": 0, "too_close_to_tell": 1}, "mean_difference": -0.05, "mean_absolute_difference_as_percent_of_the_mean_size": 23.8, "mean_absolute_difference_in_changes_between_members_as_percent_of_their_mean_size": 11.1}, "PBEsol against r²SCAN": {"on_each_member's_sign": {"agree": 2, "disagree": 0, "too_close_to_tell": 1}, "on_each_pair's_order": {"agree": 2, "disagree": 0, "too_close_to_tell": 1}, "mean_difference": -0.0567, "mean_absolute_difference_as_percent_of_the_mean_size": 27.0, "mean_absolute_difference_in_changes_between_members_as_percent_of_their_mean_size": 5.6}}}]}